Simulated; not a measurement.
{"formula": "NaZnO", "space_group": "C2/m", "property": "refractive index and optical absorption", "method": {"name": "r²SCAN by independent particles, moved to HSE06's gap, without excitons, local fields, phonons or spin–orbit coupling", "program": "dft", "known_error": "In our tests on 54 crystals with direct gaps over 1.2 eV, it missed the refractive index measured below the gap by 3% on average, while Abbe numbers were about a quarter too high, and absorption near the edge was often only half the measured."}, "notes": ["The onsets share the error of HSE06's gap. In our tests on 31 oxides and halides of Zn, Cd, Ga, In, Ge, Sn or Sb, HSE06's gap was nearly always narrower than the measured one, by 0.55 eV on average.", "Coordinates of k are in the reciprocal axes of the conventional cell.", "The remaining notes are on the crystal's structure and ground state.", "The gap of an oxide of Zn, Cd, In or tetravalent Sn in r²SCAN is often half the real one."], "caution": "Some of these results are doubtful; see the notes after them.", "values": {"refractive_index_at_long_wavelengths": 2.0, "electronic_permittivity": 3.99, "refractive_index_at_589_nm": 2.0, "refractive_index_at_589_nm_by_polarisation": {"along b": 1.81, "perpendicular to the bc plane": 2.0, "along c": 2.27}, "birefringence_at_long_wavelengths": 0.188, "birefringence_at_589_nm": 0.453, "abbe_number": null, "onset_of_direct_absorption_at_1_per_μm_eV": 1.59, "onset_above_band_gap_eV": 0.0, "onset_of_direct_absorption_at_10_per_μm_eV": 3.21, "direct_absorption_at_589_nm_per_μm": 5.1, "efficiency_of_an_ideal_solar_cell_0.5_μm_thick_by_direct_absorption_percent": 30.3}, "structure": {"cell": {"a": 11.081, "b": 4.06, "c": 5, "beta": 110.9}, "sites": [["Na", "4i", 0.2327, 0, 0.2009], ["Zn", "4i", 0.494, 0, 0.7299], ["O", "4i", 0.3622, 0, 0.8988]], "relaxed_in": "r²SCAN", "starting_structure": "a calculated one from the Alexandria database"}, "ground_state": {"method": "r²SCAN", "program": "dft", "energy_above_hull_meV_per_atom": 100, "magnetic_order": "none"}, "notes_on_the_results": {"notes": ["Every transition is moved up by 0.46 eV, which makes the least direct gap 1.59 eV, as in HSE06. That is also its band gap.", "The transition across r²SCAN's least direct gap, at the zone-boundary point k = (0.5, 0.5, −0.5), is weak: its Kane energy 2|p|²/m is 0.79 eV, as a mean over polarisations. No transition at that point up to 3.0 eV higher has a mean Kane energy of 1 eV.", "Some polarisation reaches 1 per μm at 1.59 eV, and at 3.14 eV all of them do, a spread of 1.55 eV. The first polarisation lies along b and the last nearly perpendicular to the bc plane, 90° apart.", "Up to 9 eV, the mean ε₂, smoothed by 0.1 eV, has peaks of 1.4 at 1.8 eV, 3.0 at 3.5 eV, 3.6 at 5.3 eV and 3.9 at 6.2 eV.", "Light of 589 nm lies above the direct gap, so the index there is the real part of a complex one, which we haven't tested and which can change fast with the wavelength. The mean index rises by 0.0130 from 656 to 486 nm, for an Abbe number of 76.9, which doesn't count, since the crystal absorbs at or near those wavelengths.", "Sunlight (AM1.5G) offers 25.7 mA/cm² above the band gap of 1.59 eV, of which a film 500 nm thick on a mirror, with no reflection at its front, absorbs 25.4. With only the radiative loss of a perfect absorber with that gap, a film's efficiency would be 30.3%."]}, "run_times": {"this_property": ["HSE06 single point with band energies (6 atoms, 147 k-points, bands at 3 k-points): 27 s on 16 vCPUs (Intel Xeon).", "r²SCAN single point with independent-particle optics (6 atoms, 160 k-points, 80-point k-mesh for the optics, 49 bands, k·p interpolation between the k-points): 37 s on 4 vCPUs (Intel Xeon).", "r²SCAN single point with independent-particle optics (6 atoms, 160 k-points, 1 k-point for the optics, 9 empty bands): 10 s on 4 vCPUs (Intel Xeon).", "Together these used 10 vCPU-minutes."]}}